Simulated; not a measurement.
{"formula": "RbAg2MnCl8", "space_group": "P-1", "property": "relaxed structure and formation energy", "method": {"name": "r²SCAN+U+rVV10 (U = 1.7 eV on Mn)", "program": "dft", "known_error": "On oxides and halides with a U in our tests, it missed measured formation enthalpies by 0.03 eV per atom and volumes by 2% on average. Its competing phases and elements may have used any of our builds. Put on one zero, their energies agreed within 0.13 meV per atom in nine of ten, but about one magnetic run in fifty ended in another state."}, "notes": ["A learned potential took the relaxation's first steps, and DFT finished it. No distortion of lower symmetry was looked for, except any that an order of spins or orbitals brings, so the crystal may be unstable against one.", "The hull is built from a list of measured and predicted phases of these elements, in the same method. Most of those were relaxed by a learned potential and then loosely by DFT, which in a few left the potential's cell as it was.", "The energies of the metals with a U, and of O₂, F₂ and Cl₂, each have a shift that is fitted to measured formation enthalpies.", "A label such as Cl1 counts that element's sites, in the structure's order.", "The formation energy is relative to bcc Rb, fcc Ag, Mn's fitted energy and Cl₂'s fitted energy.", "Our list of phases has no other structure of this formula, so none was compared.", "Its gap is called direct or indirect in the zone of the magnetic cell, which is twice as large as the crystal's primitive cell and folds its bands.", "r²SCAN+U+rVV10 can choose the wrong magnetic order, or give one to a crystal that really has none."], "caution": "Some of these results are doubtful; see the notes after them.", "structure": {"cell": {"a": 6.32, "b": 6.518, "c": 8.074, "alpha": 73.83, "beta": 85.2, "gamma": 88.22}, "sites": [["Rb", "1a", 0, 0, 0], ["Ag", "2i", 0.4155, 0.4989, 0.2166], ["Mn", "1g", 0, 0.5, 0.5], ["Cl", "2i", 0.117, 0.5053, 0.7624], ["Cl", "2i", 0.2495, 0.2355, 0.4776], ["Cl", "2i", 0.2764, 0.7789, 0.341], ["Cl", "2i", 0.4992, 0.2275, 0.063]], "relaxed_in": "r²SCAN+U+rVV10 (U = 1.7 eV on Mn)", "before_relaxation": {"source": "a calculated one from the Alexandria database", "space_group": "P-1", "cell": {"a": 6.294, "b": 6.771, "c": 8.598, "alpha": 73.55, "beta": 83.97, "gamma": 88.67}, "sites": [["Rb", "1a", 0, 0, 0], ["Ag", "2i", 0.4364, 0.4922, 0.2056], ["Mn", "1g", 0, 0.5, 0.5], ["Cl", "2i", 0.1331, 0.4923, 0.7412], ["Cl", "2i", 0.2315, 0.2477, 0.4654], ["Cl", "2i", 0.2446, 0.7475, 0.3589], ["Cl", "2i", 0.4952, 0.2167, 0.0578]]}}, "values": {"formation_energy_eV_per_atom": -1.027, "energy_above_hull_meV_per_atom": 54, "band_gap_eV": 0.44, "gap_is_direct": false, "least_direct_gap_eV": 0.45, "density_g_per_cm3": 3.34, "volume_Å3_per_atom": 26.52, "magnetic_order": "antiferromagnetic", "kind_of_order_is_decided_in_this_method": true, "net_moment_μB_per_formula_unit": 0.0, "dimensions_of_bonding": 3, "is_polar": false, "nearest_neighbours_Å": {"Mn–Cl": 2.31, "Ag–Cl": 2.43, "Rb–Cl": 3.34}, "neighbours": {"Rb": "8 Cl at 3.34 to 3.66 Å [4 more Cl at 4.21 to 4.25 Å]", "Ag": "6 Cl (4 at 2.43 to 2.49, 1 at 2.97 and 1 at 3.36 Å) and 1 Mn at 3.34 Å", "Mn": "6 Cl (2 at 2.31, 2 at 2.33 and 2 at 2.55 Å) [MnCl₆ octahedron, uneven bonds]", "Cl1": "1 Mn at 2.31 Å, 2 Ag at 2.97 and 3.36 Å and 1 Rb at 3.39 Å", "Cl2": "1 Mn at 2.33 Å and 1 Ag at 2.49 Å (Mn–Cl–Ag 87°)", "Cl3": "1 Ag at 2.43 Å, 1 Mn at 2.55 Å (Ag–Cl–Mn 84°) and 1 Rb at 3.34 Å", "Cl4": "2 Ag at 2.45 and 2.49 Å (93° apart) and 2 Rb at 3.51 and 3.66 Å"}, "shortest_distances_of_other_pairs_Å": {"Ag–Ag": 3.57}, "lowest_mixture_of_other_formulas": [{"formula": "RbAgCl3", "space_group": "Pm-3m", "share_of_atoms": 0.417, "formation_energy_eV_per_atom": -1.298, "structure_is_from": "the Materials Project"}, {"formula": "MnCl3", "space_group": "P-1", "share_of_atoms": 0.333, "formation_energy_eV_per_atom": -1.253, "structure_is_by_analogy": true}, {"formula": "Ag3Cl5", "space_group": "C2/m", "share_of_atoms": 0.222, "formation_energy_eV_per_atom": -0.551, "structure_is_by_analogy": true}, {"formula": "Cl2", "share_of_atoms": 0.028}], "energy_above_that_mixture_meV_per_atom": 54}, "notes_on_the_results": {"notes": ["Through its 6 Cl, Ag shares a face with 1 Mn, an edge with 1 Ag, and corners with 2 Ag (Ag–Cl–Ag 174°) and 1 Mn. Through its 6 Cl, Mn shares faces with 2 Ag, and corners with 2 Ag. That count leaves out Rb.", "Occupations of the d shells' natural orbitals, out of 1 for each spin, with U = 1.7 eV on Mn: Mn, majority 1.00 × 3, 0.99, 0.61 and minority 0.25, 0.16, 0.07, 0.05, 0.04.", "The electrons with a U may settle in several states, and this is the lowest that a search found in this cell.", "The crystal has moments on Ag, which has no U, and in our tests on such compounds the gap in r²SCAN+U+rVV10 was typically a third of HSE06's."]}, "run_times": {"relaxation_and_ground_state": ["The learned potential PET-OMat, first guess at the structure, which DFT may not use (12 atoms): 9 s on 4 vCPUs (Intel Xeon).", "r²SCAN+U+rVV10 single point, 43 runs (spin-polarised): from 5 s (12 atoms, 32 k-points) to 51 s (12 atoms, 300 k-points) on 16 vCPUs, summing to 13 min.", "r²SCAN+U+rVV10 search for the lowest filling of the orbitals (12 atoms, 12 k-points, spin-polarised, light settings): 68 s on 4 vCPUs (Intel Xeon).", "r²SCAN+U+rVV10 search for the lowest filling of the orbitals (24 atoms, 8 k-points, spin-polarised, light settings): 10 s on 16 vCPUs (AMD EPYC).", "r²SCAN+U+rVV10 relaxation, 3 runs (12 atoms, spin-polarised): from 15 s (144 k-points, 2 steps) to 54 s (144 k-points, 15 steps) on 16 vCPUs (AMD EPYC), summing to 1.7 min.", "r²SCAN+U+rVV10 single point with band energies, 2 runs (24 atoms, 72 k-points, spin-polarised): 43 s (bands at 124 k-points) and 55 s (bands at 14 k-points) on 16 vCPUs.", "Together these used 4.4 vCPU-hours."]}}